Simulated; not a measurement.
{"formula": "CaAuInGa", "space_group": "Cmc2_1", "property": "orbital make-up of the electronic states", "method": {"name": "r²SCAN, with Löwdin's projections of the states", "program": "our DFT code", "known_error": "In our tests on 61 crystals, our DFT code and VASP agreed within 0.05 eV on a centre and 1 point on a share nine times in ten, but another choice of orbitals often changes a share by 10 to 60% of itself, and typically moves a centre by 0.1 eV, or by 0.3 for an early metal's d and 0.7 for a metal's p."}, "notes": ["Our DFT code projects the states on free atoms' orbitals, made orthogonal by Löwdin's method, and our own script averages over energy, so counts and shares are approximate.", "A shell's centre is the mean energy of the middle 80% of its filled states, over all its element's atoms, and its marks are the means around their 10% and 90% points. Its count includes its share of the bonds, so a formally empty shell has one too.", "Energies are from the Fermi level, and states are counted down to −12 eV, or −17 for In 5s, In 5p, Ga 4s and Ga 4p. A shell may have gaps between its marks, so its centre is a mean and needn't be a level. Weight in a distant band can pull a mark far out, and the centre too.", "Densities of states are of both spins, and are converged to about 5%, except beside narrow peaks and in dips. Those at the Fermi level are averaged over about 0.1 eV, so beside a steep edge they take in its tail.", "The rest of the states lies in shells that aren't named, such as most elements' outer s, or in no orbital, as between the atoms. Most metals' empty p shells aren't projected on, so their neighbours' counts and shares take in part of that weight.", "The empty d shell of Ca is projected on for the shares, and not for the counts.", "The d shell of Ca is wide enough to take in part of the neighbours' states, so its weight at the Fermi level can be too high.", "These states are calculated without spin–orbit coupling, which would split Au 5d and In 5p."], "caution": "The crystal's structure or ground state is in some doubt; see the notes after the results.", "values": {"filled_shells": {"Au 5d": {"electrons_per_atom": 9.6, "centre_eV": -5.15, "lower_mark_eV": -6.0, "upper_mark_eV": -4.0}, "In 5s": {"electrons_per_atom": 1.3, "centre_eV": -5.75, "lower_mark_eV": -8.7, "upper_mark_eV": -1.7}, "In 5p": {"electrons_per_atom": 2.5, "centre_eV": -2.93, "lower_mark_eV": -7.3, "upper_mark_eV": -0.5}, "Ga 4s": {"electrons_per_atom": 1.3, "centre_eV": -6.32, "lower_mark_eV": -8.9, "upper_mark_eV": -1.8}, "Ga 4p": {"electrons_per_atom": 2.6, "centre_eV": -2.92, "lower_mark_eV": -6.8, "upper_mark_eV": -0.5}}, "states_at_the_fermi_level_per_eV_per_atom": 0.26, "mean_states_per_eV_per_atom_in_ranges_from_the_fermi_level": {"−1.5 to 0 eV": 0.44, "−0.3 to 0 eV": 0.32, "0 to 0.3 eV": 0.24, "0 to 1.5 eV": 0.31}, "shares_at_the_fermi_level_percent": {"In 5p": 27, "Ca 3d": 25, "Ga 4p": 24, "Au 5d": 5, "Ga 4s": 5, "In 5s": 4, "the rest": 10}, "states_at_the_fermi_level_per_eV_per_atom_of_its_element": {"Ca 3d": 0.27, "Au 5d": 0.057, "In 5s": 0.042, "In 5p": 0.28, "Ga 4s": 0.048, "Ga 4p": 0.26}}, "structure": {"cell": {"a": 4.546, "b": 10.613, "c": 7.164}, "sites": [["Ca", "4a", 0, 0.0851, 0], ["Au", "4a", 0, 0.2047, 0.4749], ["In", "4a", 0, 0.3804, 0.1792], ["Ga", "4a", 0, 0.357, 0.7839]], "relaxed_in": "r²SCAN", "starting_structure": "a calculated one from the Open Quantum Materials Database"}, "ground_state": {"method": "r²SCAN", "program": "our DFT code", "energy_above_hull_meV_per_atom": 22, "magnetic_order": "none"}, "notes_on_the_results": {"notes": ["Within 1.5 eV of the Fermi level the density of states, per eV and atom and averaged over about 0.1 eV, is highest (0.56) at −1.20 eV. It stays above half of that from −1.78 to −0.03 eV, which reaches beyond those 1.5 eV. Within 1.5 eV of the Fermi level it is lowest (0.24) at +0.25 eV.", "The remaining notes are on the crystal's structure and ground state.", "Another structure of this formula, one from OQMD in space group C2/m, lies 21 meV per atom below the crystal."]}, "run_times": {"this_property": ["Our DFT code, r²SCAN single point with density of states, 2 runs (8 atoms, 405 k-points, 2,304-point k-mesh for the density of states): 36 to 44 s each on 16 vCPUs (AMD EPYC).", "Of these, the runs added for the analysis of the shells (methods run: r²SCAN) used 12 vCPU-minutes.", "Of these, the runs added for the analysis of the Fermi level (methods run: r²SCAN) used 9.6 vCPU-minutes.", "A calculation may also rest on runs that weren't added for it."]}}